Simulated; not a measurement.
{"formula": "K3Na(SeO3)2", "space_group": "P-3m1", "property": "band gap", "method": {"name": "HSE06, without phonons or spin–orbit coupling, but for the values that name the coupling", "program": "dft", "known_error": "In our tests on crystals other than halides to which it gave 4 to 6 eV, HSE06 missed 14 measured band gaps by 0.4 eV on average, nearly always too narrow, and 28 edges of absorption by as much, either way."}, "notes": ["HSE06's band edges were sought on its k-mesh, at points where the ground state's bands lie at or near their edges, and where its own levels pointed to a narrower gap. So a place that symmetry doesn't fix is usually taken from those bands, and is only rough.", "Coordinates of k are in the reciprocal axes of the conventional cell."], "values": {"band_gap_eV": 5.55, "gap_type": "indirect", "valence_top_at": "A", "conduction_bottom_at": "K", "least_direct_gap_eV": 5.76, "least_direct_gap_at": "near k = (0.32, 0.32, 0)", "band_gap_with_spin_orbit_eV": 5.55}, "structure": {"cell": {"a": 5.908, "c": 6.939}, "sites": [["K", "1a", 0, 0, 0], ["K", "2d", "1/3", "2/3", 0.3527], ["Na", "1b", 0, 0, 0.5], ["Se", "2d", "1/3", "2/3", 0.8188], ["O", "6i", 0.1838, 0.8162, 0.7147]], "relaxed_in": "r²SCAN", "starting_structure": "a calculated one, made by putting other elements into a structure from the Materials Project or the Crystallography Open Database and relaxing it with the learned potential PET-OMat"}, "ground_state": {"method": "r²SCAN", "program": "dft", "energy_above_hull_meV_per_atom": 1, "band_gap_eV": 4.6, "magnetic_order": "none"}, "notes_on_the_results": {"notes": ["Spin–orbit coupling doesn't change the gap in r²SCAN on this structure, and so is taken not to change HSE06's.", "The remaining notes are on the crystal's structure and ground state.", "The crystal's relaxation began in space group P-3 with 12 atoms in the primitive cell, and ended within 0.03 Å of the higher symmetry of space group P-3m1."]}, "run_times": {"this_property": ["HSE06 single point with band energies (12 atoms, 24 k-points, bands at 3 k-points): 12 s on 16 vCPUs (AMD EPYC).", "r²SCAN+SOC single point with band energies (12 atoms, 4×4×4 k-mesh, with a search for the band edges over many further k-points): 11 s on 16 vCPUs (Intel Xeon).", "Together these used 6.1 vCPU-minutes.", "Of these, the runs added for a study of the band edges with spin–orbit coupling (methods run: r²SCAN+SOC) used 2.9 vCPU-minutes.", "A calculation may also rest on runs that weren't added for it."]}}